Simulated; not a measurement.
{"formula": "MnSc2TiO6", "space_group": "P2_1/c", "property": "relaxed structure and formation energy", "method": {"name": "r²SCAN+U (U = 1.7 eV on Mn and 1.4 eV on Ti)", "program": "dft", "known_error": "On oxides and halides with a U in our tests, it missed measured formation enthalpies by 0.03 eV per atom and volumes by 1% on average. Its competing phases and elements may have used any of our builds. Put on one zero, their energies agreed within 0.13 meV per atom in nine of ten, but about one magnetic run in fifty ended in another state."}, "notes": ["A learned potential took the relaxation's first steps, and DFT finished it. No distortion of lower symmetry was looked for, except any that an order of spins or orbitals brings, so the crystal may be unstable against one.", "The hull is built from a list of measured and predicted phases of these elements, in the same method. Most of those were relaxed by a learned potential and then loosely by DFT, which in a few left the potential's cell as it was.", "The energies of the metals with a U, and of O₂, F₂ and Cl₂, each have a shift that is fitted to measured formation enthalpies.", "A label such as O1 counts that element's sites, in the structure's order.", "Our list of phases has no other structure of this formula, so none was compared.", "Its gap is called direct or indirect in the zone of the magnetic cell, which is twice as large as the crystal's primitive cell and folds its bands.", "In our tests on oxides of divalent Mn or Ni, the gap in r²SCAN with a U was mostly too narrow, by up to 1.8 eV.", "r²SCAN+U can choose the wrong magnetic order, or give one to a crystal that really has none."], "values": {"formation_energy_eV_per_atom": -3.319, "energy_above_hull_meV_per_atom": 74, "band_gap_eV": 2.01, "gap_is_direct": false, "least_direct_gap_eV": 2.05, "density_g_per_cm3": 4.42, "volume_Å3_per_atom": 10.85, "magnetic_order": "antiferromagnetic", "kind_of_order_is_decided_in_this_method": true, "net_moment_μB_per_formula_unit": 0.0, "dimensions_of_bonding": 3, "is_polar": false, "nearest_neighbours_Å": {"Ti–O": 1.92, "Mn–O": 2.04, "Sc–O": 2.06}, "neighbours": {"Mn": "6 O (2 at 2.04, 2 at 2.15 and 2 at 2.33 Å) [MnO₆ octahedron, uneven bonds, angles 80 to 100°]", "Sc": "7 O at 2.06 to 2.70 Å [1 more O at 3.21 Å]", "Ti": "6 O (2 at 1.92, 2 at 1.98 and 2 at 2.00 Å) [TiO₆ octahedron, angles 86 to 94°]", "O1": "1 Ti at 1.92 Å, 1 Mn at 2.04 Å and 3 Sc (1 at 2.08, 1 at 2.47 and 1 at 2.70 Å)", "O2": "1 Ti at 2.00 Å, 2 Sc at 2.09 and 2.28 Å and 1 Mn at 2.15 Å", "O3": "1 Ti at 1.98 Å, 2 Sc at 2.06 and 2.13 Å and 1 Mn at 2.33 Å"}, "shortest_distances_of_other_pairs_Å": {"Mn–Sc": 3.0, "Sc–Ti": 3.1, "Sc–Sc": 3.62, "Mn–Ti": 3.73}, "lowest_mixture_of_other_formulas": [{"formula": "Sc2O3", "space_group": "Ia-3", "share_of_atoms": 0.5, "formation_energy_eV_per_atom": -3.946, "structure_is_from": "the Materials Project"}, {"formula": "MnTiO3", "space_group": "R-3", "share_of_atoms": 0.5, "formation_energy_eV_per_atom": -2.84, "structure_is_from": "the Materials Project"}], "energy_above_that_mixture_meV_per_atom": 74}, "structure": {"cell": {"a": 5.129, "b": 5.426, "c": 9.223, "beta": 122.31}, "sites": [["Mn", "2a", 0, 0, 0], ["Sc", "4e", 0.2103, 0.0557, 0.7287], ["Ti", "2d", 0.5, 0, 0.5], ["O", "4e", 0.1364, 0.1745, 0.4507], ["O", "4e", 0.2236, 0.7068, 0.3977], ["O", "4e", 0.4213, 0.0921, 0.2724]], "relaxed_in": "r²SCAN+U (U = 1.7 eV on Mn and 1.4 eV on Ti)", "before_relaxation": {"source": "a calculated one from the Open Quantum Materials Database", "space_group": "P2_1/c", "cell": {"a": 5.107, "b": 5.436, "c": 9.21, "beta": 122.85}, "sites": [["Mn", "2a", 0, 0, 0], ["Sc", "4e", 0.2149, 0.0633, 0.739], ["Ti", "2d", 0.5, 0, 0.5], ["O", "4e", 0.1274, 0.1798, 0.4367], ["O", "4e", 0.2324, 0.7025, 0.4067], ["O", "4e", 0.4202, 0.0815, 0.2674]]}}, "notes_on_the_results": {"notes": ["Through its 6 O, Mn shares faces with 2 Sc, edges with 2 Sc, and corners with 4 Sc and 6 Ti. Through its 7 O, Sc shares a face with 1 Mn, edges with 1 Mn, 3 Sc and 3 Ti, and corners with 2 Mn, 4 Sc and 1 Ti. Through its 6 O, Ti shares edges with 6 Sc, and corners with 6 Mn and 2 Sc.", "The formation energy is relative to Mn's fitted energy, hcp Sc (ferromagnetic in r²SCAN, unlike the real metal; the moments lower that metal by about 40 meV per Sc atom), Ti's fitted energy and O₂'s fitted energy.", "Occupations of the d shells' natural orbitals, out of 1 for each spin, with U = 1.7 eV on Mn and 1.4 eV on Ti: Mn, majority 1.00, 0.99 × 2, 0.98, 0.96 and minority 0.12, 0.08, 0.04, 0.03 × 2; Ti, 0.30, 0.29, 0.17 × 2, 0.16 in both spins."]}, "run_times": {"relaxation_and_ground_state": ["The learned potential PET-OMat, first guess at the structure, which DFT may not use (20 atoms): 14 s on 4 vCPUs (AMD EPYC).", "r²SCAN+U single point, 3 runs (20 atoms, spin-polarised): from 18 s (48 k-points, light settings) to 19 s (54 k-points) on 4 vCPUs, summing to 55 s.", "r²SCAN+U single point, 10 runs (spin-polarised): from 11 s (20 atoms, 48 k-points, light settings) to 33 s (40 atoms, 96 k-points) on 16 vCPUs, summing to 2.5 min.", "r²SCAN+U relaxation (20 atoms, 54 k-points, spin-polarised, 7 steps): 12 s on 16 vCPUs (AMD EPYC).", "r²SCAN+U single point with band energies, 2 runs (40 atoms, 96 k-points, spin-polarised): 41 s (bands at 20 k-points) and 59 s (bands at 73 k-points) on 16 vCPUs (AMD EPYC).", "Together these used 75 vCPU-minutes."]}}